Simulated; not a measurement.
{"formula": "C34H22N6O14Zn4", "space_group": "P-1", "property": "refractive index and optical absorption", "method": {"name": "r²SCAN+rVV10 by independent particles, moved to HSE06's gap, without excitons, local fields, phonons or spin–orbit coupling", "program": "dft", "known_error": "In our tests on 54 crystals with direct gaps over 1.2 eV, it missed the refractive index measured below the gap by 3% on average, while Abbe numbers were about a quarter too high, and absorption near the edge was often only half the measured."}, "notes": ["Local fields, which are strong in a molecule or a molecular ion, would lower the index most along its bonds, and can halve the birefringence, though they hardly changed a carbonate's.", "The remaining notes are on the crystal's structure and ground state.", "The gap in r²SCAN+rVV10 is typically 20 to 30% too narrow, by our tests."], "structure": {"cell": {"a": 9.001, "b": 8.951, "c": 11.217, "alpha": 102.58, "beta": 112.89, "gamma": 99.58}, "sites": [["Zn", "2i", 0.0169, 0.3292, 0.0069], ["Zn", "2i", 0.156, 0.4304, 0.8177], ["C", "2i", 0.0217, 0.923, 0.5947], ["C", "2i", 0.0176, 0.1617, 0.2178], ["C", "2i", 0.1208, 0.7159, 0.693], ["C", "2i", 0.1395, 0.0993, 0.5032], ["C", "2i", 0.1619, 0.0208, 0.5997], ["C", "2i", 0.1795, 0.7988, 0.2842], ["C", "2i", 0.2667, 0.1911, 0.9653], ["C", "2i", 0.3335, 0.4667, 0.4769], ["C", "2i", 0.3456, 0.9018, 0.3957], ["C", "2i", 0.3756, 0.4873, 0.3738], ["C", "2i", 0.3792, 0.9755, 0.0471], ["C", "2i", 0.3887, 0.0935, 0.9849], ["C", "2i", 0.414, 0.4548, 0.7174], ["C", "2i", 0.4185, 0.8656, 0.5164], ["C", "2i", 0.4285, 0.0375, 0.3802], ["C", "2i", 0.4575, 0.4789, 0.6044], ["C", "2i", 0.4896, 0.8821, 0.0624], ["O", "2i", 0.0939, 0.6914, 0.3065], ["O", "2i", 0.1518, 0.5218, 0.9995], ["O", "2i", 0.1364, 0.8288, 0.1719], ["O", "2i", 0.1947, 0.2039, 0.0424], ["O", "2i", 0.2419, 0.2499, 0.8692], ["O", "2i", 0.2612, 0.4475, 0.6938], ["O", "2i", 0.4773, 0.5565, 0.1781], ["N", "2i", 0.0199, 0.7274, 0.8389], ["N", "2i", 0.0445, 0.8349, 0.6895], ["N", "2i", 0.1064, 0.6502, 0.7826], ["H", "2i", 0.0831, 0.0779, 0.1934], ["H", "2i", 0.1791, 0.6793, 0.6284], ["H", "2i", 0.204, 0.4444, 0.4607], ["H", "2i", 0.2455, 0.1787, 0.5051], ["H", "2i", 0.2669, 0.5489, 0.0712], ["H", "2i", 0.2855, 0.0382, 0.6794], ["H", "2i", 0.2799, 0.4799, 0.2758], ["H", "2i", 0.2829, 0.9556, 0.0813], ["H", "2i", 0.3542, 0.7604, 0.5279], ["H", "2i", 0.3726, 0.0676, 0.2873], ["H", "2i", 0.4824, 0.7884, 0.109]], "relaxed_in": "r²SCAN+rVV10", "starting_structure": "a measured one from the Crystallography Open Database"}, "values": {"refractive_index_at_long_wavelengths": 1.79, "electronic_permittivity": 3.2, "refractive_index_at_589_nm": 1.83, "refractive_index_at_589_nm_by_polarisation": {"at 41° from b": 1.67, "at 15° from a": 1.86, "at 27° from c": 1.95}, "birefringence_at_long_wavelengths": 0.266, "birefringence_at_589_nm": 0.289, "abbe_number": 25, "onset_of_direct_absorption_at_1_per_μm_eV": 4.34, "onset_above_band_gap_eV": 0.17, "onset_of_direct_absorption_at_10_per_μm_eV": 4.76, "direct_absorption_at_589_nm_per_μm": 0, "efficiency_of_an_ideal_solar_cell_0.5_μm_thick_by_direct_absorption_percent": 0.0}, "ground_state": {"method": "r²SCAN+rVV10", "program": "dft", "energy_above_hull_meV_per_atom": 201, "magnetic_order": "none"}, "notes_on_the_results": {"notes": ["Every transition is moved up by 1.07 eV, which makes the least direct gap 4.18 eV, as in HSE06. That is also its band gap, to within 0.02 eV.", "The transition across r²SCAN+rVV10's least direct gap, at Γ, is weak: its Kane energy 2|p|²/m is 0.01 eV, as a mean over polarisations. The first transition at that point whose mean Kane energy is 1 eV or more lies 1.16 eV higher.", "Some polarisation reaches 1 per μm at 4.29 eV, and at 4.75 eV all of them do, a spread of 0.46 eV. The first polarisation lies at 32° from a and the last at 44° from b, 71° apart. In between, the strongest absorption falls back to 1.1 per μm, at 4.44 eV.", "Up to 11 eV, the mean ε₂, smoothed by 0.1 eV, has peaks of 3.2 at 5.6 eV, 3.3 at 6.5 eV and 1.8 at 8.0 eV.", "The onsets share the error of HSE06's gap. In our tests on crystals other than halides to which it gave 4 to 6 eV, HSE06 missed 14 measured band gaps by 0.4 eV on average, nearly always too narrow, and 28 edges of absorption by as much, either way."]}, "run_times": {"this_property": ["HSE06 single point with band energies (80 atoms, 8 k-points, bands at 4 k-points): 35 s on 32 vCPUs (AMD EPYC).", "r²SCAN+rVV10 single point with independent-particle optics (80 atoms, 36 k-points, 350 bands, k·p interpolation between the k-points): 88 s on 16 vCPUs (AMD EPYC).", "r²SCAN+rVV10 single point with independent-particle optics (80 atoms, 36 k-points, 1 k-point for the optics, 111 empty bands): 82 s on 16 vCPUs (AMD EPYC).", "Together these used 64 vCPU-minutes."]}}